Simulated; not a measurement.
{"formula": "PdAuGa2", "space_group": "P2_1/m", "property": "electric field gradients and quadrupole couplings", "method": {"name": "r²SCAN", "program": "our DFT code", "known_error": "These runs use's own PAW data, which differ from the ground state's."}, "notes": ["The gradients are for atoms at rest. Vzz is the tensor's principal value of largest size. A coupling is the size of eQVzz/h, for the isotope's tabulated quadrupole moment Q (Stone, IAEA, INDC(NDS)-0833, 2021). A site's number counts its element's sites in the structure's order.", "Spin–orbit coupling is left out, which can move the gradients at and beside Au. In our tests it moved some heavy elements' by next to nothing, and Bi's in Bi₂Se₃ by over half."], "caution": "Some of these results are doubtful; see the notes after them.", "values": {"sites": {"Pd": {"Vzz_1e21_V_per_m2": -1.95, "asymmetry": 0.46, "isotope": "105Pd", "quadrupole_coupling_size_MHz": 31.1, "highest_NQR_line_MHz": 8.99}, "Au": {"Vzz_1e21_V_per_m2": -6.41, "asymmetry": 0.76, "Vzz_axis": "at 12° to its shortest bond (to Ga)", "isotope": "197Au", "quadrupole_coupling_size_MHz": 84.7, "highest_NQR_line_MHz": 46.3}, "Ga1": {"Vzz_1e21_V_per_m2": -8.01, "asymmetry": 0.46, "isotope": "69Ga", "quadrupole_coupling_size_MHz": 33.1, "highest_NQR_line_MHz": 17.1}, "Ga2": {"Vzz_1e21_V_per_m2": -6.9, "asymmetry": 0.01, "isotope": "69Ga", "quadrupole_coupling_size_MHz": 28.5, "highest_NQR_line_MHz": 14.3}}}, "structure": {"cell": {"a": 4.45, "b": 4.888, "c": 5.877, "beta": 90.72}, "sites": [["Pd", "2e", 0.1248, 0.25, 0.3726], ["Au", "2e", 0.1284, 0.25, 0.8714], ["Ga", "2e", 0.6136, 0.25, 0.1354], ["Ga", "2e", 0.6248, 0.25, 0.6128]], "relaxed_in": "r²SCAN", "starting_structure": "a calculated one from the Alexandria database"}, "ground_state": {"method": "r²SCAN", "program": "our DFT code", "energy_above_hull_meV_per_atom": 102, "magnetic_order": "none"}, "notes_on_the_results": {"notes": ["By Löwdin's projections in our DFT code, Au's d orbitals hold 9.59 electrons, and dxy + dx²−y² − (dxz + dyz)/2 − dz² is +0.01, with z along the axis of Vzz. These counts move charge from anions to cations, so they compare only between sites with like neighbours, and to about 0.03 electron. A positive imbalance makes Vzz more positive, but uneven p orbitals, which aren't counted, often outweigh it.", "The gradient at Pd is what is left of large parts that cancel. In our repeats of gradients over 0.3 × 10²¹ V/m² that passed our other checks, our DFT code's and VASP's sizes differed by over a quarter at 3 of 36 sites of Pd.", "The gradient at Au is less sure than the known error says. Those of linear gold(I) were 11 to 38% too small, and those of square-planar gold(III) up to 1.9 mm/s off, most of all where the measured one is near zero.", "At Pd, Ga1 and Ga2, a coarser mesh of k-points may change the gradient by up to a quarter, or by 0.04 × 10²¹ V/m² where it is small."]}, "run_times": {"this_property": ["Our DFT code, r²SCAN single point with electric field gradients (8 atoms, 3,024 k-points): 29 s on 16 vCPUs (Intel Xeon).", "Our DFT code, r²SCAN single point with electric field gradients on a coarser k-mesh as a check (8 atoms, 1,440 k-points): 1.8 min on 4 vCPUs (Intel Xeon).", "Our DFT code, r²SCAN single point (8 atoms, 672 k-points): 22 s on 16 vCPUs (Intel Xeon).", "Together these used 21 vCPU-minutes."]}}